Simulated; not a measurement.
{"formula": "K3(SeO4)F", "space_group": "I4/mcm", "property": "band gap", "method": {"name": "HSE06, without phonons or spin–orbit coupling, but for the values that name the coupling", "program": "dft"}, "notes": ["Coordinates of k are in the reciprocal axes of the conventional cell."], "structure": {"cell": {"a": 7.282, "c": 11.429}, "sites": [["K", "4a", 0, 0, 0.25], ["K", "8h", 0.1875, 0.6875, 0], ["Se", "4b", 0, 0.5, 0.25], ["O", "16l", 0.1286, 0.6286, 0.3356], ["F", "4c", 0, 0, 0]], "relaxed_in": "r²SCAN", "starting_structure": "a calculated one from the Materials Project"}, "values": {"band_gap_eV": 6.21, "gap_type": "indirect", "valence_top_at": "zone-boundary point k = (0.5, 0.5, 0)", "conduction_bottom_at": "Γ", "least_direct_gap_eV": 6.33, "least_direct_gap_at": "Γ", "band_gap_with_spin_orbit_eV": 6.22}, "ground_state": {"method": "r²SCAN", "program": "dft", "energy_above_hull_meV_per_atom": 0, "band_gap_eV": 4.95, "magnetic_order": "none"}, "notes_on_the_results": {"notes": ["The gap with spin–orbit coupling is HSE06's, plus the 0.01 eV that the coupling adds to the gap in r²SCAN on this structure."], "on_the_method": {"known_error": "In our tests on 19 crystals other than halides to which it gave over 6 eV, HSE06 missed the measured gap, mostly an edge of absorption, by 0.65 eV on average, and was usually too narrow."}}, "run_times": {"this_property": ["HSE06 single point with band energies (18 atoms, 16 k-points, bands at 2 k-points): 19 s on 16 vCPUs (AMD EPYC).", "r²SCAN+SOC single point with band energies (18 atoms, 32 k-points, with a search for the band edges over many further k-points): 12 s on 16 vCPUs (AMD EPYC).", "Together these used 8.3 vCPU-minutes.", "Of these, the runs added for a study of the band edges with spin–orbit coupling (methods run: r²SCAN+SOC) used 3.2 vCPU-minutes.", "A calculation may also rest on runs that weren't added for it."]}}